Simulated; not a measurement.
{"formula": "Sr2PdAgN", "space_group": "P4/mmm", "property": "orbital make-up of the electronic states", "method": {"name": "r²SCAN, with Löwdin's projections of the states", "program": "our DFT code", "known_error": "In our tests on 61 crystals, our DFT code and VASP agreed within 0.05 eV on a centre and 1 point on a share nine times in ten, but another choice of orbitals often changes a share by 10 to 60% of itself, and typically moves a centre by 0.1 eV, or by 0.3 for an early metal's d and 0.7 for a metal's p."}, "notes": ["Our DFT code projects the states on free atoms' orbitals, made orthogonal by Löwdin's method, and our own script averages over energy, so counts and shares are approximate.", "A shell's centre is the mean energy of the middle 80% of its filled states, over all its element's atoms, and its marks are the means around their 10% and 90% points. Its count includes its share of the bonds, so a formally empty shell has one too.", "What a shell has below the lowest energy that is counted, as in the 2s bands of N, O and F, is left out, so its count can be short.", "Energies are from the Fermi level, and states are counted down to −12 eV. A shell may have gaps between its marks, so its centre is a mean and needn't be a level. Weight in a distant band can pull a mark far out, and the centre too.", "Densities of states are of both spins, and are converged to about 5%, except beside narrow peaks and in dips. Those at the Fermi level are averaged over about 0.1 eV, so beside a steep edge they take in its tail.", "The rest of the states lies in shells that aren't named, such as most elements' outer s, or in no orbital, as between the atoms. Most metals' empty p shells aren't projected on, so their neighbours' counts and shares take in part of that weight.", "The empty d shell of Sr is projected on for the shares, and not for the counts.", "The d shell of Sr is wide enough to take in part of the neighbours' states, so its weight at the Fermi level can be too high."], "caution": "The crystal's structure or ground state is in some doubt; see the notes after the results.", "structure": {"cell": {"a": 5.309, "c": 3.99}, "sites": [["Sr", "2e", 0, 0.5, 0.5], ["Pd", "1a", 0, 0, 0], ["Ag", "1c", 0.5, 0.5, 0], ["N", "1b", 0, 0, 0.5]], "relaxed_in": "r²SCAN", "starting_structure": "a calculated one from the Alexandria database"}, "values": {"filled_shells": {"Pd 4d": {"electrons_per_atom": 9.0, "centre_eV": -3.28, "lower_mark_eV": -5.0, "upper_mark_eV": -1.6}, "Ag 4d": {"electrons_per_atom": 9.9, "centre_eV": -5.13, "lower_mark_eV": -5.3, "upper_mark_eV": -5.0}, "N 2p": {"electrons_per_atom": 4.5, "centre_eV": -3.23, "lower_mark_eV": -5.7, "upper_mark_eV": -0.6}}, "states_at_the_fermi_level_per_eV_per_atom": 0.35, "mean_states_per_eV_per_atom_in_ranges_from_the_fermi_level": {"−1.5 to 0 eV": 0.36, "−0.3 to 0 eV": 0.48, "0 to 0.3 eV": 0.36, "0 to 1.5 eV": 0.49}, "shares_at_the_fermi_level_percent": {"Sr 4d": 38, "N 2p": 25, "Pd 4d": 21, "the rest": 16}, "states_at_the_fermi_level_per_eV_per_atom_of_its_element": {"Sr 4d": 0.34, "Pd 4d": 0.36, "Ag 4d": 0.008, "N 2p": 0.43}}, "ground_state": {"method": "r²SCAN", "program": "our DFT code", "energy_above_hull_meV_per_atom": 105, "magnetic_order": "antiferromagnetic", "kind_of_order_is_decided_in_this_method": false}, "notes_on_the_results": {"notes": ["Within 1.5 eV of the Fermi level the density of states, per eV and atom and averaged over about 0.1 eV, is highest (0.61) at +0.90 eV. Within 1.5 eV of the Fermi level it is lowest (0.24) at −1.05 eV.", "The remaining notes are on the crystal's structure and ground state.", "The magnetic order is undecided, since the lowest states are too close to rank with confidence. Only some starts reach its moments, and DFT often gives such a metal moments that the real one lacks, so this one's may not be real."]}, "run_times": {"this_property": ["Our DFT code, r²SCAN single point with density of states, 6 runs (10 atoms, 1,377-point k-mesh for the density of states, spin-polarised): from 33 s (225 k-points) to 6.3 min (686 k-points) on 16 vCPUs, summing to 16 min.", "Of these, the runs added for the analysis of the shells (methods run: r²SCAN) used 2.0 vCPU-hours.", "Of these, the runs added for the analysis of the Fermi level (methods run: r²SCAN) used 2.3 vCPU-hours.", "A calculation may also rest on runs that weren't added for it."]}}